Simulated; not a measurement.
{"formula": "Lu2Pd2Pb", "space_group": "P4/mbm", "property": "relaxed structure and formation energy", "method": {"name": "r²SCAN", "program": "dft", "known_error": "On alloys and other crystals with few anions or none in our tests, it missed measured formation enthalpies by 0.05 eV per atom and volumes by 1.5% on average. Its competing phases and elements may have used one too. Put on one zero, their energies agreed within 0.13 meV per atom in nine of ten, but about one magnetic run in fifty ended in another state."}, "notes": ["A learned potential took the relaxation's first steps, and DFT finished it. No distortion of lower symmetry was looked for, except any that an order of spins or orbitals brings, so the crystal may be unstable against one.", "The values with spin–orbit coupling rest on a further run, with no atom moved. All the others leave it out.", "The hull is built from a list of measured and predicted phases of these elements, in the same method. Most of those were relaxed by a learned potential and then loosely by DFT, which in a few left the potential's cell as it was.", "In our tests the cohesive energies of 22 transition metals missed by 0.4 eV per atom on average, and a compound carries its elements' errors in proportion.", "Without spin–orbit coupling, which lowers free atoms of Tl, Pb, Bi and Po, the cohesive energy is too high.", "The states at the Fermi level are averaged over about 0.1 eV.", "The formation energy is relative to hcp Lu (ferromagnetic in r²SCAN, unlike the real metal; the moments lower it by about 25 meV per atom), fcc Pd (ferromagnetic in r²SCAN, unlike the real metal; the moments lower it by about 10 meV per atom) and fcc Pb.", "Our list of phases has no other structure of this formula, so none was compared."], "values": {"formation_energy_eV_per_atom": -0.86, "energy_above_hull_meV_per_atom": 0, "cohesive_energy_eV_per_atom": 4.8, "band_gap_eV": 0.0, "states_at_fermi_level_per_eV_per_atom": 0.52, "unenhanced_sommerfeld_coefficient_mJ_per_K2_per_mol_of_atoms": 1.22, "density_g_per_cm3": 12.01, "volume_Å3_per_atom": 21.28, "magnetic_order": "none", "formation_energy_with_spin_orbit_eV_per_atom": -0.857, "band_gap_with_spin_orbit_eV": 0.0, "states_at_fermi_level_with_spin_orbit_per_eV_per_atom": 0.52, "dimensions_of_bonding": 3, "is_polar": false, "nearest_neighbours_Å": {"Pd–Pd": 2.78, "Lu–Pd": 2.86, "Pd–Pb": 3.06}, "neighbours": {"Lu": "6 Pd (2 at 2.86 and 4 at 2.91 Å), 4 Pb at 3.38 Å and 2 Lu at 3.53 Å", "Pd": "1 Pd at 2.78 Å, 6 Lu (2 at 2.86 and 4 at 2.91 Å) and 2 Pb at 3.06 Å", "Pb": "4 Pd at 3.06 Å, 8 Lu at 3.38 Å and 2 Pb at 3.53 Å"}, "lowest_mixture_of_other_formulas": [{"formula": "LuPdPb", "space_group": "P-62m", "share_of_atoms": 0.45, "formation_energy_eV_per_atom": -0.735, "structure_is_by_analogy": true}, {"formula": "Lu3Pd4", "space_group": "R-3", "share_of_atoms": 0.438, "formation_energy_eV_per_atom": -0.968, "structure_is_from": "the Materials Project"}, {"formula": "Lu5Pb4", "space_group": "Cmce", "share_of_atoms": 0.113, "formation_energy_eV_per_atom": -0.58, "structure_is_by_analogy": true}], "energy_above_that_mixture_meV_per_atom": -40}, "measured": ["Measured at an unlisted temperature: a = 7.693 Å and c = 3.560 Å (Journal of Alloys and Compounds 370, 217, 2004; COD 1532880). The relaxed volume is 1.0% larger. In the measured cell, the relaxed fractional coordinates put every atom within 0.03 Å of its measured place.", "Measured: volume 21.07 Å³/atom (diffraction)."], "structure": {"cell": {"a": 7.763, "c": 3.531}, "sites": [["Lu", "4g", 0.169, 0.669, 0], ["Pd", "4h", 0.3736, 0.8736, 0.5], ["Pb", "2b", 0, 0, 0.5]], "relaxed_in": "r²SCAN", "before_relaxation": {"source": "a measured one from the Crystallography Open Database", "space_group": "P4/mbm", "cell": {"a": 7.693, "c": 3.56}, "sites": [["Lu", "4g", 0.1684, 0.6684, 0], ["Pd", "4h", 0.3717, 0.8717, 0.5], ["Pb", "2b", 0, 0, 0.5]]}}, "notes_on_the_results": {"notes": ["The relaxed crystal is itself among the listed phases, one from the Materials Project, and the Materials Project or the COD lists a sample in its space group.", "No lower state came from starting with parallel or opposed spins."]}, "run_times": {"relaxation_and_ground_state": ["r²SCAN single point, 9 runs (10 atoms): from 14 s (192 k-points, light settings) to 41 s (160 k-points, spin-polarised, light settings) on 4 vCPUs (AMD EPYC), summing to 4.1 min.", "r²SCAN single point, 3 runs (20 atoms, 96 k-points, spin-polarised, light settings): 12 to 23 s each on 16 vCPUs (AMD EPYC), summing to 54 s.", "r²SCAN relaxation, 2 runs (10 atoms, 4 steps): 10 s (192 k-points) and 13 s (400 k-points) on 16 vCPUs (AMD EPYC).", "r²SCAN single point with band energies (10 atoms, 275 k-points, bands at 128 k-points): 12 s on 16 vCPUs (AMD EPYC).", "r²SCAN single point with density of states (10 atoms, 108 k-points, 864-point k-mesh for the density of states): 34 s on 4 vCPUs (AMD EPYC).", "r²SCAN+SOC single point with density of states (10 atoms, 108 k-points, 864-point k-mesh for the density of states): 35 s on 16 vCPUs (AMD EPYC).", "Together these used 52 vCPU-minutes."]}}